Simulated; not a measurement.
{"formula": "HfTiP", "space_group": "P-62m", "property": "surface energy and work function", "of": {"face": "(1 1 -2 0)", "terminations": ["Hf, with 3 P at 0.62 Å beneath it as cut", "2 Hf, with Ti at 0.29 Å beneath it as cut"]}, "method": {"name": "r²SCAN on a slab", "program": "dft", "known_error": "In our r²SCAN tests, work functions were 0.2 eV too low on average and up to 0.7 (37 faces of 16 crystals), and five elements' mean surface energies within 21% of measurement; compounds' are untested."}, "notes": ["The surface stress is rough: in our test on one face of a metal, it went from 0.8 to 1.9 N/m with the mesh and the thickness.", "The slab's two sides differ, so its energy and stress are their means, and any pair of numbers is in the order of the terminations.", "The slab is bare and stoichiometric. A learned potential (PET-OMat) chose its cut and starting positions, from which r²SCAN relaxed it, with its middle held. A reconstruction may have been missed, and no other thickness was tried.", "The values leave out spin–orbit coupling."], "caution": "The crystal's structure or ground state is in some doubt; see the notes after the results.", "values": {"mean_surface_energy_J_per_m2": 2.2, "work_function_eV": [3.77, 3.97], "mean_tensile_surface_stress_averaged_over_directions_N_per_m": 2.0, "outer_atoms_move_out_from_slab_middle_A": [{"Hf": -0.21}, {"Hf": -0.14}]}, "structure": {"cell": {"a": 6.773, "c": 3.622}, "sites": [["Hf", "3f", 0.409, 0, 0], ["Ti", "3g", 0.7526, 0, 0.5], ["P", "1a", 0, 0, 0], ["P", "2d", "1/3", "2/3", 0.5]], "relaxed_in": "r²SCAN", "starting_structure": "a calculated one from the Alexandria database", "slab": {"atoms": 36, "thickness_A": 13.5, "surface_cell": {"a": 3.62, "b": 11.73, "gamma": 90.0}}}, "ground_state": {"method": "r²SCAN", "program": "dft", "energy_above_hull_meV_per_atom": 35, "magnetic_order": "none"}, "notes_on_the_results": {"notes": ["The cut breaks 18.8 Hf–Ti (3.02 Å), 16.5 Hf–P (2.74 to 2.77 Å), 9.4 Hf–Hf (3.55 Å), 9.4 Ti–P (2.47 to 2.60 Å) and 4.7 Ti–Ti (2.90 Å) bonds per nm², for the two new faces together.", "Another cut of this face gives 2.1 J/m², as the mean of its two sides.", "The remaining notes are on the crystal's structure and ground state.", "The crystal lies 35 meV per atom above another structure of this formula, one from OQMD in space group Pnma."]}, "run_times": {"this_property": ["The learned potential PET-OMat, first guess at the structure, which DFT may not use (9 atoms): 7 s on 4 vCPUs (Intel Xeon).", "The learned potential PET-OMat, screening and relaxations of candidate slabs, 4 runs (at most 112 atoms): from 36 s (1 face) to 3.5 min (10 faces) on 16 vCPUs (AMD EPYC), summing to 6.0 min.", "r²SCAN relaxation in a fixed cell, 4 runs (cell with vacuum): from 20 s (27 atoms, 36 k-points, 6 steps) to 92 s (36 atoms, 40 k-points, 9 steps) on 16 vCPUs (AMD EPYC), summing to 3.8 min.", "r²SCAN single point, 4 runs (cell with vacuum): from 15 s (27 atoms, 64 k-points) to 49 s (36 atoms, 75 k-points) on 16 vCPUs (AMD EPYC), summing to 2.5 min.", "r²SCAN single point, 3 runs (9 atoms): from 37 s (1,152 k-points) to 2.4 min (1,440 k-points) on 4 vCPUs (Intel Xeon), summing to 4.7 min.", "Together these used 3.6 vCPU-hours.", "These runs were for 4 cuts of its faces together."]}}